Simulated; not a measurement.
{"material": "amorphous AlN", "defect": "P in place of Al", "method": "These results are calculated by density functional theory, in the hybrid HSE06 unless a key names another functional. The film is modelled by 6 periodic cells, with no surface, which were chosen from 12 for a low energy and a wide gap. First the learned potential PET-MAD-S 1.6 quenched them from the melt at about 100 K/ps, with springs to keep hot anions from pairing. r²SCAN then aged each by keeping whichever of over 100 local disturbances lowered it, and r²SCAN+rVV10 relaxed it to zero stress. Plain r²SCAN then relaxed its atoms once more. Each site is a random Al atom of a cell. The film only relaxes about the defect, and isn't melted or annealed with it, so an impurity that was there during growth may be bonded otherwise. Our plane-wave PAW DFT code relaxed each charge at fixed volume and spin, first in r²SCAN (500 eV) from distorted starts and from the neighbouring charges' structures, and then in HSE06 (450 eV) from the best of those, at the k-point (¼, ¼, ¼), with Γ too for the band edges. Spin–orbit coupling and zero-point motion are left out. Charged cells have Kumagai and Oba's correction, and vertical levels that of Gake et al., both in our own code, with the film's dielectric constants from perturbation theory in r²SCAN, at Γ in one to three of its cells.", "known_error": "In our tests, mostly on vacancies, H and main-group guests in oxides and nitrides, a site's thermodynamic level in HSE06 moved by 0.05 eV in VASP at the same structures (root mean square), by 0.2 in a cell four times as large, and by 0.2 with 60% more starts, which moved a mean of six sites by 0.1. Most hardly moved, and a few by 1 eV or more. Those starts moved HSE06's vertical levels by 0.4 eV, and formation energies in both HSE06 and r²SCAN by 0.2, apart from two sites in Si₃N₄. Where we compared them, HSE06's gaps of such cells lay from about 1.5 eV under measured ones (SiO₂ and AlN) to about 1 over (Nb₂O₅), so whether a level near an edge is in a real film's gap isn't settled.", "check_against_measurements": "We found no measured level of an identified defect in an amorphous nitride. In HSE06, eleven vertical levels in amorphous oxides were 0.9 eV from measured absorption, photoemission and detrapping energies (root mean square), which misses our bar of 0.6, though an absorption also has the attraction that these leave out. The error in a change was 1.2 eV, against 2.1 for predicting none. HSE06's thermodynamic levels in two silicate glasses failed against redox potentials in melts: under 80% of pairs were in order, and changes were worse than predicting none. A melt compensates each charge and these cells don't, and the errors follow the defect's charge, by about 1 eV for each unit.", "definitions": "A level is the Fermi level at which two relaxed charges are equal in energy, whatever barrier lies between them. A vertical level keeps the atoms of its first charge, and has no attraction between electron and hole. Each method's edges are its own highest filled and lowest empty levels of the same cell with nothing added. They can be tail states, and they and the film's own traps can lie on the miscoordinated atoms that a fast quench leaves. U is the level at which a charge gains an electron less that at which it loses one. It is given only at sites where every carrier is on or beside the defect, and the spin on the P changes in both steps with no bond between anions made or broken, so its mean needn't be the difference of the mean levels. A carrier counts as spread if under about half of it lies in a sphere of 15 atoms' volume. So small a cell can't hold a shallow, hydrogen-like state. A state with no unpaired electron is spin-restricted. Each method has its own state of each charge, which is the lowest that it found, except that one with a spread carrier has to be 0.7 eV lower to count, and one with a carrier trapped elsewhere 0.5 eV. Charges that weren't tried can be lower, as the film itself can trap further carriers. A bond is any contact within 0.45 Å of the covalent radii's sum that no third atom bridges at over 80°. Formation energies have the Fermi level at the method's own valence edge, and exchange atoms with black P and fcc Al. They leave out what the glass itself gained, where undoing the defect shows a gain. If the P held all the change, its formal valence would be the charge plus 3. An atom's spin or share is that in its Voronoi cell.", "charges_tried": ["+2", "+1", "0", "−1"], "site": "2 of 6", "place_angstrom": [8.0, 5.12, 9.97], "bonds_of_the_Al_that_was_there_in_r2scan": "N at 1.84, N at 1.95, N at 1.98, N at 1.99 Å", "the_host_cells_atoms_by_number_of_bonds_in_r2scan": {"Al": {"4": 53, "5": 1}, "N": {"3": 3, "4": 47, "5": 4}}, "structure_before_relaxing_made_from_the_r2scan_host": {"lattice_angstrom": [[10.742, 0.172, 0.075], [0.171, 10.471, 0.019], [0.075, 0.019, 10.5]], "positions_angstrom": {"Al1": [9.69, 9.72, 7.01], "Al2": [7.96, 9.55, 8.85], "Al3": [1.44, 8.72, 1.85], "Al4": [10.16, 3.33, 4.6], "Al5": [1.28, 1.57, 2.38], "Al6": [2.78, 4.2, 3.59], "Al7": [6.83, 9.28, 5.99], "Al8": [10.4, 0.65, 5.07], "Al9": [3.72, 4.51, 6.25], "Al10": [6.94, 7.58, 0.32], "Al11": [4.84, 2.05, 5.24], "Al12": [9.15, 7.67, 5.15], "Al13": [3.3, 7.26, 6.69], "Al14": [6.4, 3.87, 7.47], "Al15": [8.23, 5.8, 2.76], "Al16": [6.17, 9.57, 2.76], "Al17": [10.28, 2.61, 10.4], "Al18": [5.05, 0.64, 0.09], "Al19": [1.23, 2.84, 7.43], "Al20": [0.98, 8.17, 5.29], "Al21": [10.29, 7.04, 7.98], "Al22": [7.89, 0.33, 0.85], "Al23": [9.66, 4.16, 7.92], "Al24": [7.35, 6.65, 7.87], "Al25": [6.03, 6.6, 5.17], "Al26": [0.75, 3.98, 2.06], "Al27": [9.0, 8.18, 1.91], "Al28": [2.38, 1.64, 5.2], "Al29": [8.74, 3.0, 1.98], "Al30": [2.7, 0.1, 10.37], "Al31": [10.61, 9.78, 9.91], "Al32": [7.98, 2.14, 9.49], "Al33": [5.94, 2.25, 2.35], "Al34": [1.61, 10.34, 7.5], "Al35": [5.25, 5.43, 2.08], "Al36": [3.67, 3.27, 0.72], "Al37": [10.5, 6.81, 0.25], "Al38": [5.08, 8.67, 8.66], "Al39": [6.81, 4.18, 4.36], "Al40": [0.39, 6.34, 3.15], "Al41": [6.09, 0.75, 7.74], "Al42": [3.8, 10.45, 2.84], "Al43": [4.26, 8.19, 0.99], "Al44": [1.86, 4.78, 9.13], "Al45": [0.87, 5.23, 5.67], "Al46": [8.82, 1.64, 6.78], "Al47": [7.56, 1.15, 4.05], "Al48": [3.49, 7.35, 3.75], "Al49": [4.03, 9.53, 5.79], "Al50": [2.53, 5.95, 1.22], "Al51": [3.65, 2.29, 8.17], "Al52": [4.74, 5.85, 9.6], "Al53": [2.29, 7.85, 9.4], "N54": [0.79, 4.61, 3.87], "N55": [3.53, 5.72, 2.81], "N56": [0.39, 3.41, 9.02], "N57": [9.34, 7.14, 3.39], "N58": [7.48, 7.48, 6.11], "N59": [5.32, 9.75, 7.14], "N60": [4.55, 7.74, 5.32], "N61": [1.57, 7.81, 3.53], "N62": [0.93, 6.51, 9.1], "N63": [2.83, 3.93, 7.79], "N64": [2.39, 3.09, 2.1], "N65": [3.68, 1.76, 9.99], "N66": [10.7, 3.88, 6.39], "N67": [8.13, 2.98, 7.82], "N68": [7.93, 10.48, 7.16], "N69": [1.64, 9.71, 9.27], "N70": [3.88, 7.24, 8.48], "N71": [10.51, 8.65, 0.97], "N72": [5.34, 3.69, 1.46], "N73": [2.52, 7.71, 0.72], "N74": [2.37, 1.4, 7.1], "N75": [3.26, 4.91, 10.36], "N76": [5.11, 0.66, 1.93], "N77": [10.51, 0.79, 7.04], "N78": [9.68, 8.77, 8.57], "N79": [5.3, 2.29, 7.2], "N80": [2.29, 8.91, 6.43], "N81": [6.5, 5.85, 3.45], "N82": [7.02, 9.94, 4.32], "N83": [5.84, 4.86, 5.97], "N84": [10.11, 9.33, 5.25], "N85": [6.37, 5.2, 8.84], "N86": [0.86, 1.57, 4.19], "N87": [4.47, 8.69, 2.73], "N88": [8.46, 3.47, 0.13], "N89": [6.22, 2.47, 4.19], "N90": [2.58, 5.88, 5.79], "N91": [8.96, 5.8, 8.41], "N92": [6.87, 8.1, 9.02], "N93": [9.37, 0.86, 10.11], "N94": [3.4, 3.2, 4.99], "N95": [10.62, 6.93, 6.13], "N96": [10.56, 2.64, 1.69], "N97": [3.75, 0.51, 4.64], "N98": [8.46, 6.46, 0.81], "N99": [8.97, 1.82, 4.99], "N100": [5.36, 6.72, 0.66], "N101": [0.66, 5.66, 1.41], "N102": [6.74, 0.72, 9.64], "N103": [7.73, 1.5, 2.19], "N104": [7.48, 9.09, 1.38], "N105": [2.2, 10.48, 1.74], "N106": [8.65, 4.13, 3.47], "N107": [4.48, 9.54, 10.19], "P108": [8.0, 5.12, 9.97]}}, "gap_in_hse06_ev": 3.49, "gap_in_r2scan_ev": 2.74, "levels": [{"charges": "+2/+1", "above_valence_edge_in_hse06_ev": 1.92, "below_conduction_edge_in_hse06_ev": 1.57, "above_valence_edge_in_r2scan_ev": 1.17}, {"charges": "+1/0", "above_valence_edge_in_hse06_ev": 1.57, "below_conduction_edge_in_hse06_ev": 1.91, "above_valence_edge_in_r2scan_ev": 1.09}, {"charges": "0/−1", "above_valence_edge_in_hse06_ev": 3.29, "below_conduction_edge_in_hse06_ev": 0.19, "above_valence_edge_in_r2scan_ev": 3.2, "notes_on_hse06": ["Here a carrier lies mainly on the film's atoms beyond the defect's first neighbours at charge −1, in a trap that the film has anyway or that the defect made."]}, {"charges": "+2/0", "above_valence_edge_in_hse06_ev": 1.75, "below_conduction_edge_in_hse06_ev": 1.74, "above_valence_edge_in_r2scan_ev": 1.13}], "vertical_levels": [{"from_charge": "+1", "to_charge": "+2", "above_valence_edge_in_hse06_ev": 0.0, "below_conduction_edge_in_hse06_ev": 3.49, "notes_on_hse06": ["Here it lies within the valence band."]}, {"from_charge": "+1", "to_charge": "0", "above_valence_edge_in_hse06_ev": 3.03, "below_conduction_edge_in_hse06_ev": 0.46}, {"from_charge": "0", "to_charge": "+1", "above_valence_edge_in_hse06_ev": 0.21, "below_conduction_edge_in_hse06_ev": 3.27}], "u_by_charge_in_hse06_ev": {"+1": -0.34}, "states_in_hse06": [{"charge": "+2", "unpaired_electrons": 0, "lowest_of_the_charges_tried_at_fermi_levels": "below 1.75 eV", "formation_energy_in_r2scan_ev": 1.08, "correction_included_in_hse06_ev": 0.68, "bonds_of_the_added_P": "N at 1.63, N at 1.67, N at 1.76, N at 1.77 Å", "unpaired_electrons_tried_in_either_method": [0], "starts": {"HSE06": 1, "r²SCAN": 12}, "largest_force_ev_per_angstrom": 0.039, "relaxed_positions_of_atoms_that_moved_over_0.15_angstrom": {"Al3": [1.48, 8.83, 1.96], "Al27": [9.08, 8.39, 2.06], "Al37": [11.25, 7.19, 0.34], "Al53": [2.42, 7.97, 9.26], "N62": [1.06, 6.59, 9.04], "N71": [10.53, 8.8, 1.05], "N73": [2.37, 7.69, 0.68], "N85": [6.52, 5.13, 9.01], "N88": [8.4, 3.58, 0.0], "N91": [8.92, 5.73, 8.6], "N98": [8.03, 6.1, 0.74]}}, {"charge": "+1", "unpaired_electrons": 1, "carriers": "on or beside the defect", "formation_energy_in_r2scan_ev": 2.25, "correction_included_in_hse06_ev": 0.19, "bonds_of_the_added_P": "N at 1.62, N at 1.63, N at 1.72 Å", "atoms_with_most_spin": [{"atom": "P108", "spin": 0.48}], "unpaired_electrons_tried_in_either_method": [1], "starts": {"HSE06": 1, "r²SCAN": 18}, "largest_force_ev_per_angstrom": 0.042, "relaxed_positions_of_atoms_that_moved_over_0.15_angstrom": {"Al2": [7.86, 9.38, 8.76], "Al9": [3.3, 4.41, 6.37], "Al10": [7.05, 7.33, 0.2], "Al17": [10.41, 2.42, 10.41], "Al19": [1.04, 2.68, 7.47], "Al24": [7.45, 6.55, 7.51], "Al32": [8.02, 1.99, 9.45], "Al39": [7.03, 4.25, 4.47], "Al44": [1.69, 4.74, 9.19], "Al52": [4.56, 5.79, 9.62], "N56": [0.25, 3.37, 9.07], "N58": [7.54, 7.65, 5.97], "N63": [2.66, 3.83, 7.91], "N72": [5.45, 3.71, 1.3], "N83": [6.48, 5.09, 6.24], "N85": [5.95, 4.5, 9.21], "N88": [7.96, 3.31, 0.24], "N91": [8.92, 5.85, 8.23], "N92": [6.82, 7.86, 8.88], "N98": [8.57, 6.56, 0.94], "P108": [6.69, 4.24, 10.64]}}, {"charge": "0", "unpaired_electrons": 0, "carriers": "on or beside the defect", "lowest_of_the_charges_tried_at_fermi_levels": "above 1.75 eV and below 3.29 eV", "formation_energy_in_r2scan_ev": 3.35, "bonds_of_the_added_P": "N at 1.69, N at 1.69, N at 1.78, Al at 2.40 Å", "unpaired_electrons_tried_in_either_method": [0, 2], "starts": {"HSE06": 2, "r²SCAN": 36}, "largest_force_ev_per_angstrom": 0.017, "relaxed_positions_of_atoms_that_moved_over_0.15_angstrom": {"Al2": [7.83, 9.31, 8.85], "Al9": [3.27, 4.39, 6.36], "Al10": [7.11, 6.67, -0.07], "Al14": [6.41, 3.72, 7.5], "Al19": [1.03, 2.67, 7.47], "Al22": [8.05, 0.34, 0.99], "Al23": [9.52, 4.19, 7.96], "Al24": [7.43, 6.51, 7.41], "Al32": [7.97, 1.92, 9.42], "Al38": [5.09, 8.52, 8.62], "Al39": [7.02, 4.27, 4.45], "Al44": [1.67, 4.73, 9.19], "Al52": [4.53, 5.72, 9.58], "N56": [0.23, 3.39, 9.05], "N58": [7.54, 7.64, 5.9], "N63": [2.65, 3.81, 7.91], "N72": [5.51, 3.73, 1.24], "N75": [3.1, 4.84, 10.39], "N82": [6.86, 10.12, 4.35], "N83": [6.49, 5.09, 6.2], "N85": [5.9, 4.41, 9.14], "N88": [8.04, 3.26, 0.18], "N89": [6.19, 2.65, 4.16], "N91": [8.87, 5.83, 8.23], "N92": [6.82, 7.75, 8.83], "N98": [8.66, 6.58, 0.94], "N100": [5.31, 6.62, 0.56], "N102": [6.72, 0.55, 9.54], "N104": [7.55, 9.22, 1.46], "P108": [6.79, 4.32, 10.56]}}, {"charge": "−1", "unpaired_electrons": 1, "carriers": "some trapped elsewhere in the film", "lowest_of_the_charges_tried_at_fermi_levels": "above 3.29 eV", "formation_energy_in_r2scan_ev": 6.55, "correction_included_in_hse06_ev": 0.08, "bonds_of_the_added_P": "N at 1.69, N at 1.71, N at 1.72, Al at 2.29 Å", "atoms_with_most_spin": [{"atom": "Al9", "spin": 0.41, "from_the_added_atom_angstrom": 5.1, "bonds": "N at 1.81, N at 1.81, N at 1.86 Å"}, {"atom": "N83", "spin": 0.1, "from_the_added_atom_angstrom": 4.5, "bonds": "Al at 1.89, Al at 1.93, Al at 1.98, Al at 2.00 Å"}], "other_minima": [{"uncorrected_energy_over_this_in_hse06_ev": 0.57, "unpaired_electrons": 1, "carriers": "on or beside the defect"}], "unpaired_electrons_tried_in_either_method": [1], "starts": {"HSE06": 2, "r²SCAN": 33}, "largest_force_ev_per_angstrom": 0.021, "relaxed_positions_of_atoms_that_moved_over_0.15_angstrom": {"Al2": [7.82, 9.31, 8.81], "Al9": [3.44, 4.48, 6.48], "Al10": [7.16, 6.47, -0.41], "Al12": [9.22, 7.79, 5.04], "Al17": [10.12, 2.63, 10.45], "Al19": [1.01, 2.7, 7.49], "Al22": [8.16, 0.33, 1.1], "Al23": [9.49, 4.22, 8.01], "Al24": [7.5, 6.55, 7.31], "Al25": [6.14, 6.68, 5.05], "Al27": [8.94, 8.14, 1.77], "Al32": [7.86, 1.9, 9.49], "Al39": [7.08, 4.29, 4.48], "Al43": [4.43, 8.14, 0.91], "Al44": [1.67, 4.72, 9.19], "Al47": [7.52, 1.27, 4.14], "Al52": [4.57, 5.78, 9.57], "N56": [0.18, 3.41, 9.08], "N58": [7.56, 7.69, 5.83], "N63": [2.55, 3.79, 7.9], "N72": [5.5, 3.71, 1.26], "N82": [6.83, 10.17, 4.35], "N83": [6.73, 5.12, 6.18], "N85": [6.22, 4.79, 9.26], "N88": [8.16, 3.44, 0.3], "N89": [6.19, 2.68, 4.2], "N91": [8.87, 5.89, 8.31], "N92": [6.81, 7.76, 8.71], "N100": [5.43, 6.6, 0.54], "N102": [6.73, 0.42, 9.49], "N104": [7.58, 9.25, 1.52], "P108": [6.57, 3.56, 10.38]}}]}